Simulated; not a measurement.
{"formula": "BaCuO2", "space_group": "R-3m", "property": "magnetic moments under pressure", "method": {"name": "r²SCAN, from cells of slightly less and more volume with the shape and atoms relaxed, at 0 K", "program": "dft", "known_error": "In our tests of r²SCAN on three strongly magnetic metals, the net moment's fall with pressure was within 12% of the measured one in two of them, but three times too small in YFe₂, and in 29 crystals whose d ln m/d ln V was 1 or more, another meta-GGA found no magnetic order in half, and typically differed by a factor of two in the rest."}, "notes": ["The remaining notes are on the crystal's structure and ground state.", "Without a U, r²SCAN can turn an insulating oxide or halide with moments into a metal.", "r²SCAN can give a metal moments that are too large, or that the real one lacks, and can choose the wrong order."], "caution": "The crystal's structure or ground state is in some doubt; see the notes after the results.", "values": {"log_moment_slope_with_log_volume": 0.12, "hydrostatic_bulk_modulus_GPa": 49.8}, "measured": ["Measured on BaCuO2 (Im-3m): bulk modulus 114 GPa."], "structure": {"cell": {"a": 4.17, "c": 17.509}, "sites": [["Ba", "3a", 0, 0, 0], ["Cu", "3b", 0, 0, 0.5], ["O", "6c", 0, 0, 0.4018]], "relaxed_in": "r²SCAN", "starting_structure": "a calculated one from the Alexandria database"}, "ground_state": {"method": "r²SCAN", "program": "dft", "energy_above_hull_meV_per_atom": 182, "magnetic_order": "ferromagnetic", "kind_of_order_is_decided_in_this_method": false}, "notes_on_the_results": {"notes": ["With 2% less and more volume (steps of 0.02 in ln V), and the shape and atoms relaxed, in the same magnetic order, the pressure changes by +1.04 and −0.95 GPa, which is a bulk modulus of 49.8 GPa. Each 1% of volume changes a by 0.45% and c by 0.11%.", "The integral of the spin density's size, which is 0.29 μB per atom, changes by −0.25% when squeezed and by +0.25% when stretched, so d ln m/d ln V is 0.12. The net moment doesn't change.", "The remaining notes are on the crystal's structure and ground state.", "The crystal lies 182 meV per atom above another structure of this formula, one from the Materials Project in space group Cmcm.", "The magnetic order is undecided, since the lowest states are too close to rank with confidence.", "A distortion to a lower symmetry strains the crystal by up to 1.8% and shifts atoms by up to 0.03 Å, which is averaged out in the structure that is given."]}, "run_times": {"this_property": ["r²SCAN relaxation in a fixed cell, 7 runs (4 atoms, 2,560 k-points, spin-polarised): from 36 s (1 step) to 61 s (3 steps) on 16 vCPUs (AMD EPYC), summing to 5.7 min."]}}